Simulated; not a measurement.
{"formula": "Ba2Cu2RhO6", "space_group": "C2/m", "property": "Bader charges", "method": {"name": "r²SCAN+U (U = 3 eV on Cu), with Bader's analysis of the density", "program": "our DFT code", "known_error": "In our tests on over 100 crystals, our DFT code's and VASP's mean charges of an element differed by 0.01 e in the median, and by about 0.3 e at most, in perchlorates, where our DFT code's match a calculation with all the electrons."}, "notes": ["A Bader charge is not an oxidation state: in a salt it's usually smaller, and in an alloy it also counts how the atoms share the space.", "Our own script averages the atoms' charges, and gives any maximum of the density on a bond between two like atoms of a non-metal or metalloid to those atoms.", "The remaining notes are on the crystal's structure and ground state.", "r²SCAN+U can choose the wrong magnetic order, or give one to a crystal that really has none.", "Where Cu is beyond divalent, the gap and the moments can be false: r²SCAN with a U gave both to LaCuO₃, whose films are paramagnetic metals (Wang et al., arXiv:2504.07369, 2025).", "With a U, an order of the d orbitals can distort a crystal far more than it really does."], "caution": "The crystal's structure or ground state is in some doubt; see the notes after the results.", "values": {"mean_charges_e": {"Ba": 1.58, "Cu": 0.92, "Rh": 1.7, "O": -1.12}, "mean_basin_volumes_Å3": {"Ba": 22.5, "Cu": 11.8, "Rh": 10.8, "O": 12.8}}, "structure": {"cell": {"a": 10.13, "b": 5.735, "c": 6.166, "beta": 119.29}, "sites": [["Ba", "4i", 0.2171, 0, 0.6786], ["Cu", "4i", 0.4237, 0, 0.2364], ["Rh", "2a", 0, 0, 0], ["O", "4i", 0.2205, 0, 0.1368], ["O", "8j", 0.0359, 0.2342, 0.2666]], "relaxed_in": "r²SCAN+U (U = 3 eV on Cu)", "starting_structure": "a calculated one from the Alexandria database"}, "ground_state": {"method": "r²SCAN+U", "program": "our DFT code", "energy_above_hull_meV_per_atom": 107, "magnetic_order": "ferromagnetic", "kind_of_order_is_decided_in_this_method": false}, "notes_on_the_results": {"notes": ["The remaining notes are on the crystal's structure and ground state.", "The crystal's relaxation moved far from the starting structure.", "The crystal's relaxation began in space group R-3m with 11 atoms in the primitive cell, and didn't keep that symmetry.", "The magnetic order is undecided, since the lowest states are too close to rank with confidence.", "The gap depends on the order: in r²SCAN+U and on the same k-points, another state, with opposed spins and no net moment, has a gap that is 0.16 eV wider.", "The crystal has moments on Rh, which has no U, and in our tests on such compounds so narrow a gap in r²SCAN+U was typically a seventh of HSE06's.", "The ground state leaves out spin–orbit coupling, which is strong on Rh, and can change or remove the moments, and with them the order and any gap."]}, "run_times": {"this_property": ["Our DFT code, r²SCAN+U single point with Bader charges (11 atoms, 288 k-points, spin-polarised): 33 s on 16 vCPUs (AMD EPYC)."]}}